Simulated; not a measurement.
{"formula": "LiTl2IrO6", "space_group": "C2/m", "property": "band gap", "method": {"name": "HSE06, without phonons or spin–orbit coupling", "program": "dft", "known_error": "In our tests HSE06 and r²SCAN disagreed on which magnets are half-metals, as on Co₂MnSi and Co₂FeSi, and we have no test of one spin's gap against measurement."}, "notes": ["HSE06 exaggerates a metal's splitting of the spins, and can make a half-metal of one that really has no such gap, or no moments.", "The calculation keeps the crystal's symmetry, so it could miss a gap that needs orbitals or charges to order, or atoms to pair.", "Spin–orbit coupling, which is left out, can open a gap in a partly filled 4d or 5d shell.", "An atomic sphere holds only a third to three quarters of a 4d or 5d ion's spin.", "The remaining notes are on the crystal's structure and ground state.", "Without a U, r²SCAN can turn an insulating oxide or halide with moments into a metal.", "The magnetic orders were compared without spin–orbit coupling, which is strong on Ir, and can change which is lowest.", "r²SCAN can give a metal moments that are too large, or that the real one lacks, and can choose the wrong order."], "caution": "The crystal's structure or ground state is in some doubt; see the notes after the results.", "values": {"band_gap_eV": 0.0, "gap_of_one_spin_eV": 0.97, "sizes_of_the_largest_moments_within_atomic_spheres_μB": {"Ir": 0.9, "O": 0.14}}, "structure": {"cell": {"a": 9.529, "b": 5.497, "c": 5.421, "beta": 122.38}, "sites": [["Li", "2a", 0, 0, 0], ["Tl", "4i", 0.2561, 0, 0.7894], ["Ir", "2d", 0, 0.5, 0.5], ["O", "4i", 0.275, 0, 0.4105], ["O", "8j", 0.0693, 0.258, 0.8068]], "relaxed_in": "r²SCAN", "starting_structure": "a calculated one from the Alexandria database"}, "ground_state": {"method": "r²SCAN", "program": "dft", "energy_above_hull_meV_per_atom": 44, "band_gap_eV": 0.0, "band_gap_with_spin_orbit_eV": 0.0, "magnetic_order": "ferromagnetic", "kind_of_order_is_decided_in_this_method": false}, "notes_on_the_results": {"notes": ["The bands touch, cross or nearly do, so any gap is under 0.05 eV.", "The band edges aren't followed once the gap has closed, so how far the bands overlap or have crossed is unknown.", "It is a half-metal in HSE06: the majority spin has a gap of 0.97 eV, with the Fermi level about 0.3 eV above the gap's lower edge.", "In r²SCAN it isn't a half-metal.", "The remaining notes are on the crystal's structure and ground state.", "The crystal's relaxation began in space group R-3 with 10 atoms in the primitive cell, and didn't keep that symmetry.", "The magnetic order is undecided, since the lowest states are too close to rank with confidence."]}, "run_times": {"this_property": ["HSE06 single point with band energies, 2 runs (10 atoms, 5×5×5 k-mesh, bands at 16 k-points, spin-polarised): 53 to 59 s each on 16 vCPUs (Intel Xeon).", "PBEsol+U single point, 6 runs (10 atoms, 3×3×3 k-mesh, spin-polarised): 3 to 6 s each on 4 vCPUs (AMD EPYC), summing to 27 s.", "PBEsol+U search for the lowest filling of the orbitals (10 atoms, 3×3×3 k-mesh, spin-polarised, light settings): 16 s on 4 vCPUs (AMD EPYC).", "Together these used 33 vCPU-minutes."]}}